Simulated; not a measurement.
{"fragment": "W(CH3)6", "formula": "WC6H18", "covered_by": "CH3*, 6 in the cell, or 4.8 a nm²", "face": "tetragonal WSi₂(112)", "about": "Part of a network of reactions for the thermal atomic layer deposition of WSi2 on itself. The slab was cut from the crystal at rev-vdW-DF2's lattice (a = 3.226, c = 7.858 Å), and is 8.4 Å thick, with its lowest 57% of atoms held and Si outermost. In rev-vdW-DF2 it had the lowest surface energy of 19 endings of 9 low-index faces that aren't polar, each in its smallest cell, at chemical potentials midway between those of the film's equilibria with its two neighbouring solids. In rev-vdW-DF2's tests of this slab with Cl, CO and an adatom, a finer k-mesh than the energies' moved an energy of adsorption by up to 0.005 eV (0.3%), a wider cell (where the site was the same) by 0.04 eV (2.4%), and more held layers by 0.09 eV (5.5%), where the percentages are of those energies' mean size. Its outer atoms shift off their symmetric places, in patterns that lie within 0.02 eV a cell of one another. The film is taken to be this form of the crystal, though it may grow in another, or be amorphous.", "method": "Plane-wave PAW DFT in our DFT code. rev-vdW-DF2 made the structures and vibrations, from starts that learned potentials proposed, and r²SCAN+rVV10, optB88-vdW and RPBE are single points on those structures. optB88-vdW is close kin to rev-vdW-DF2, so their agreement shows little. RPBE has no dispersion, so it binds large fragments too weakly, to the slab and to each other. A star marks what is adsorbed. Energies are electronic, with no zero-point energy unless they say so. PET-MAD ran with D3 dispersion. The slab is W24Si60, with its lowest 48 atoms held, in a cell of 1.24 nm² by 30 Å, with a dipole correction. Its k-mesh is 2×2 shifted for structures and 3×3 for energies, which are extrapolated from a Gaussian smearing of 0.2 eV. Each energy had a search for lower electronic states. rev-vdW-DF2's also tested for a magnet, and the other methods have spin only where it found one. In a bond or a structure the slab's atoms are marked (s) and the layer's (l), and z is from the slab's highest atom under the layer alone. Atoms count as bonded within 1.22 times the sum of their covalent radii plus 0.1 Å, and hollows of different stacking aren't told apart. Wavenumbers are with the slab held still, so by the reduced mass the stretch of a bond to one of its atoms is too low, by up to about half where that atom is much the lighter. The layer is held still too, so the stretch of a heavy atom's bond to one of its light atoms can be several times too low. The layer's copies are spectators, and whatever the equation names is added to them. Every structure has that same count, which stay whole on the slab but are arranged anew, and its energy is taken against the layer alone, as its own search arranged it, which needn't be the lowest way. What is added can squeeze the spectators into the rest of a small cell, which can cost more than on a wide face at this coverage. Only a metal atom that is added, bare or in a complex, may bond to spectators, and not if one of its ligands is their like. Any other bond to one counts as another species, and so as another step. Whether such a layer would form, or last at a process's temperature, isn't tested here.", "the_layer_alone_in_rev-vdW-DF2": {"copies_by_their_bonds": {"C to 1 Si": 6}}, "known_errors": ["Against 9 binding energies of H, O and small molecules on Ru, Rh and Ir, derived from measurements, the mean absolute error was 0.33 eV (29% of the mean size) in rev-vdW-DF2, 0.49 (43%) in r²SCAN+rVV10, 0.33 (29%) in optB88-vdW and 0.29 (25%) in RPBE. In rev-vdW-DF2, all of them were too strong. RPBE's error is mostly that of NH₃ and two alkanes, which it binds too weakly or not at all. In rev-vdW-DF2, 7 differences between them of over 0.2 eV (0.61 on average) were 25% off, and 100% had the right sign. So rev-vdW-DF2 missed our pass mark (0.2 eV and 25%, with differences under 50% off and 85% right in sign). Trends between faces are barely tested. No measured case had a halogen, a precursor or a large ligand, or was on Mo or a compound.", "In all 26 whole reactions that were checked against tabulated enthalpies (of metal halides, carbonyls and RuO₄), all four methods put the way from the gaseous precursor to the film too far uphill, by a mean 1.6 to 1.9 eV a molecule (47% to 57% of the mean size). Their spread doesn't show this error, and how it's shared among the steps is unknown.", "That check is of clean faces. Among spectators only two values were checked, water's binding among O on Ru and CO's barrier to burning among O on Rh (with 0.44 of a layer, against the measured 0.5), and the mean absolute error was 0.18 eV (20% of the mean size) in rev-vdW-DF2, 0.33 (37%) in r²SCAN+rVV10, 0.18 (21%) in optB88-vdW and 0.27 (30%) in RPBE. These are too few for a pass.", "A lower arrangement may exist. A fragment that is no step's reactant has seldom had such a start.", "Of 161 random states and tops on covered faces, a search twice as long from another seed found one lower by over 0.1 eV for 29 (18%), by 1.12 eV at most, and only a higher one for 25. It found one for 1 of the 2 that had none.", "In 14 random cases with no spin in the narrower cells, VASP's r²SCAN+rVV10 gave the saddles' heights over their two ends within 0.008 eV of this program's on average (1.0% of their mean size), and 0.04 eV at worst."], "search": "The learned potential PET-MAD relaxed 56 starts, and then 32 changes to the lowest. The starts brought the free molecule down onto the layer or into a hole in it, or took its poses from the clean face, so a lower form may lie behind a barrier. Another learned potential relaxed the lowest again. DFT relaxed 5 of the proposed structures.", "reaction": "W(CH3)6(g) → W(CH3)6*", "its_energy_eV": {"covered": {"rev-vdW-DF2": -0.35, "r²SCAN+rVV10": -0.39, "optB88-vdW": -0.5, "RPBE": 0.16, "range": "0.66 eV, 189% of their mean size (0.15 eV without RPBE)", "signs": "differ, but only by RPBE's"}, "clean": {"rev-vdW-DF2": -0.59, "r²SCAN+rVV10": -0.6, "optB88-vdW": -0.73, "RPBE": 0.37}}, "rise_from_the_clean_face_eV": {"rev-vdW-DF2": 0.24, "r²SCAN+rVV10": 0.22, "optB88-vdW": 0.23, "RPBE": -0.21, "range": "0.45 eV, 200% of their mean size (0.02 eV without RPBE)", "signs": "differ, but only by RPBE's"}, "in_rev-vdW-DF2": {"bonded": "it lies clear of the slab", "bonded_on_the_clean_face": "no bond to the slab", "bonds_to_the_slab_Å": "none, and the nearest contact is 4.03 Å", "own_bonds_Å": {"W1–C2": 2.13, "W1–C6": 2.13, "W1–C10": 2.19, "W1–C14": 2.19, "W1–C18": 2.13, "W1–C22": 2.18}, "bader_charge_e": -0.0, "bader_charges_e": {"W1": 2.0, "C2": -0.37, "C6": -0.38, "C10": -0.26, "C14": -0.27, "C18": -0.38, "C22": -0.26}, "work_function_eV": {"the_layer_alone": 4.12, "with_it": 4.23}, "wavenumbers_cm-1": "13 19 28 39 51 64 93 126 132 161 207 209 215 221 226 230 286 288 361 363 396 436 438 488 489 491 538 571 601 611 636 648 677 726 728 732 808 810 813 1157 1160 1172 1175 1178 1218 1359 1368 1370 1375 1379 1385 1392 1394 1399 1418 1429 1430 2895 2895 2906 2908 2911 2914 2977 2980 2981 2987 2989 2991 3024 3030 3034 3037 3040 3052", "to_the_nearest_spectators_Å": ["H21–H(l) 2.39", "H11–H(l) 2.42", "H11–H(l) 2.52"], "structure_Å": "W1 0.00 0.00 5.84; C2 -1.36 -0.94 7.18; H3 -2.16 -0.24 7.47; H4 -0.94 -1.39 8.08; H5 -1.82 -1.74 6.56; C6 0.73 -1.83 5.03; H7 1.45 -1.77 4.20; H8 1.17 -2.44 5.83; H9 -0.19 -2.34 4.67; C10 0.27 2.12 5.36; H11 0.36 2.23 4.27; H12 -0.67 2.61 5.67; H13 1.11 2.64 5.84; C14 2.17 0.28 5.79; H15 2.57 1.18 6.27; H16 2.42 0.32 4.72; H17 2.66 -0.61 6.23; C18 -1.47 0.37 4.35; H19 -1.04 0.55 3.35; H20 -2.18 1.18 4.57; H21 -2.04 -0.58 4.31; C22 0.46 0.92 7.77; H23 -0.48 1.26 8.24; H24 0.87 0.10 8.38; H25 1.18 1.75 7.76; H(l) -1.84 -1.81 2.27; H(l) 1.45 1.43 2.26; H(l) -0.61 3.45 2.29"}, "run_times": ["a search for a fragment's layers with the learned potential PET-MAD (156 atoms): 7,983 s on 16 vCPUs (AMD EPYC).", "anneals by molecular dynamics, and relaxations with a learned potential, and not DFT (108 atoms): 103 s on one shared H100.", "relaxations with a learned potential, and not DFT, 2 runs (108 to 133 atoms): 1 to 3 s each on one shared H100.", "rev-vdW-DF2 relaxation of a slab in our DFT code, 6 runs (108 to 133 atoms): 119 to 529 s each on 16 vCPUs (AMD EPYC, Intel Xeon).", "rev-vdW-DF2 single point on a slab in our DFT code, with a search for lower electronic states, 4 runs (108 to 133 atoms): 25 to 1,015 s each on 16 vCPUs (AMD EPYC, Intel Xeon).", "a search for a fragment's poses with the learned potential PET-MAD (109 atoms): 964 s on 16 vCPUs (AMD EPYC).", "a search for a fragment's poses among spectators with the learned potential PET-MAD (133 atoms): 1,288 s on 16 vCPUs (Intel Xeon).", "r²SCAN+rVV10 single point on a slab in our DFT code, with a search for lower electronic states, 2 runs (108 to 133 atoms): 229 to 475 s each on 16 vCPUs (AMD EPYC, Intel Xeon).", "optB88-vdW single point on a slab in our DFT code, with a search for lower electronic states, 2 runs (108 to 133 atoms): 44 to 87 s each on 16 vCPUs (AMD EPYC, Intel Xeon).", "RPBE single point on a slab in our DFT code, with a search for lower electronic states, 2 runs (108 to 133 atoms): 37 to 70 s each on 16 vCPUs (AMD EPYC, Intel Xeon).", "rev-vdW-DF2 force constants of an adsorbate by finite differences in our DFT code, 5 runs (133 atoms): 415 to 1,572 s each on 16 vCPUs (AMD EPYC, Intel Xeon)."]}